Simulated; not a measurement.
{"formula": "Bi2GeS4", "space_group": "Pnma", "property": "large polarons", "method": {"name": "r²SCAN+rVV10, by Fröhlich's model and Feynman's solution of it, from the band masses, the Born charges and the vibrations at Γ, with the response to a field in r²SCAN", "program": "dft", "known_error": "In our tests on six simple semiconductors and halides, the electrons' coupling lay within 20% of the value that follows from measurements in five (listed by Devreese, arXiv:cond-mat/0004497) and was half of it in CuCl (whose measured phonon we took from memory), and holes, edges of d or f bands and compounds of Pb, Bi or Po weren't tested."}, "notes": ["Spin–orbit coupling is left out. Where an edge is made of the levels of Bi, other than s levels, it can change that carrier's mass severalfold, and the other values change with the mass.", "Masses are in electron masses, at the polar phonons' energy from each band edge, and α is the Fröhlich coupling. The model leaves out short-range forces, which can trap a carrier whatever its α.", "Here k is in the reciprocal vectors of the cell that is given.", "The remaining notes are on the crystal's structure and ground state.", "Without spin–orbit coupling, the gap in r²SCAN+rVV10 of a compound of Pb, Bi or Po can be far wider than the real one, as it is in PbTe and Bi₂Te₃.", "With spin–orbit coupling a gap in r²SCAN+rVV10 is usually too narrow, so it needn't be nearer the real one than the gap without."], "caution": "Some of these results are doubtful; see the notes after them.", "structure": {"cell": {"a": 11.921, "b": 3.934, "c": 14.656}, "sites": [["Bi", "4c", 0.0642, 0.25, 0.1026], ["Bi", "4c", 0.0893, 0.25, 0.5978], ["Ge", "4c", 0.2247, 0.25, 0.8226], ["S", "4c", 0.0309, 0.25, 0.7844], ["S", "4c", 0.0602, 0.25, 0.408], ["S", "4c", 0.2569, 0.25, 0.2104], ["S", "4c", 0.3509, 0.25, 0.4867]], "relaxed_in": "r²SCAN+rVV10", "starting_structure": "a guess, made by putting other elements into another crystal's structure, and relaxing or resizing it with learned potentials"}, "values": {"electron_frohlich_coupling": 0.781, "electron_polaron_binding_meV": 22, "electron_polaron_mass_m_e": 0.37, "hole_frohlich_coupling": 1.34, "hole_polaron_binding_meV": 38, "hole_polaron_mass_m_e": 1.2, "mean_longitudinal_polar_phonon_meV": 28}, "ground_state": {"method": "r²SCAN+rVV10", "program": "dft", "energy_above_hull_meV_per_atom": 60, "magnetic_order": "none"}, "notes_on_the_results": {"notes": ["ε∞ is 12.37 and ε₀ is 54.5, and 1/ε∞ − 1/ε₀, as a mean over directions, is 0.0615. The longitudinal polar modes that screen most lie between 21 and 36 meV.", "Electrons, at a point near k = (0.4, 0, 0): the conductivity mass is 0.31, and α uses ⟨√m⟩² = 0.31. Summed over the polar modes, α is 0.78, and with a mean phonon of 28 meV the length √(ħ/2mω) is 21.0 Å. The polaron is bound by 21.8 meV, and its mass is 0.37. By direction and band, the masses run from about 0.25 to 1.2 or more, so one mass stands for them only roughly.", "Holes, at the zone-boundary point k = (0, 0, 0.5): the conductivity mass is 0.89, and α uses ⟨√m⟩² = 0.93, over 2 bands. Summed over the polar modes, α is 1.34, and with a mean phonon of 28 meV the length √(ħ/2mω) is 12.2 Å. The polaron is bound by 37.8 meV, and its mass is 1.2. With the band's anisotropy, the coupling adds to the polaron's mass, to first order, as α = 1.55 would in a round band. By direction and band, the masses run from about 0.26 to 3.1 or more, so one mass stands for them only roughly. Another valley at a point near k = (0, 0.48, 0), 0.11 eV further from the gap, is left out.", "Each band within 0.12 eV of an edge is calculated out to 0.4 Å⁻¹ from it, and interpolated smoothly between the calculated directions. The conductivity mass is from the carriers' mean squared speed in those bands, by Boltzmann's weights. Their kT is set to two fifths of the phonons' energy, so that a parabolic band's current would be carried at that energy.", "For the coupling and the range of masses, a band is taken as a parabola in each direction, which understates α and the polaron's mass where it flattens further out. Where it doesn't reach the phonons' energy, the parabola is fitted where it comes nearest to that, and is rough. In the coupling, a split-off band counts by its Boltzmann factor at 300 K, or is left out if it's over 0.04 eV away and flat in some direction. A polaron's mass is the conductivity mass times the factor that Feynman's whole solution gives for the ellipsoid that best fits its band.", "With so narrow a calculated gap, ε∞ and a light band's mass can be far off, and the polarons' values with them.", "The remaining notes are on the crystal's structure and ground state.", "The ground state's band edges weren't searched for again with spin–orbit coupling, so its gap with that may be too wide."]}, "run_times": {"this_property": ["r²SCAN+rVV10 finite-difference Γ-point phonons with their ground state (28 atoms, 40 k-points): 6.7 min on 16 vCPUs (Intel Xeon).", "r²SCAN DFPT permittivity and Born charges with their ground state (28 atoms, 40 k-points, 132-point k-mesh for the density and further k-points of its own for the field's response): 5.3 min on 16 vCPUs (AMD EPYC).", "r²SCAN+rVV10 single point with band energies, 5 runs (28 atoms, 12 k-points): from 19 s (bands at 24 k-points) to 54 s (bands at 99 k-points) on 16 vCPUs (Intel Xeon), summing to 2.5 min.", "r²SCAN+rVV10 single point with band energies (28 atoms, 12 k-points, bands at 1 k-point): 19 s on 4 vCPUs (Intel Xeon).", "r²SCAN+rVV10 single point with band energies (28 atoms, 12 k-points, bands at 169 k-points): 60 s on 16 vCPUs (Intel Xeon).", "Together these used 4.1 vCPU-hours."]}}